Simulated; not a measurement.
{"formula": "NaCaHgF6", "space_group": "P4_2nm", "property": "magnetic ground state among collinear orders", "method": {"name": "r²SCAN", "program": "dft", "known_error": "On insulators without a U in our tests, it told rightly whether a magnet has a net moment or is an antiferromagnet in 124 of 135, missed measured ordered moments by 0.4 μB on average, and gave an order to 9 of 22 that really have none. Its competing phases and elements may have used any of our builds. Put on one zero, their energies agreed within 0.13 meV per atom in nine of ten, but about one magnetic run in fifty ended in another state."}, "notes": ["The moments are spins alone, and a site's is that within a sphere whose radius is about 0.4 of its atom's shortest bond.", "A label such as F1 counts that element's sites, in the structure's order.", "The values with spin–orbit coupling rest on a further run, with no atom moved and the spins started along c. All the others leave it out."], "caution": "Some of these results are doubtful; see the notes after them.", "values": {"magnetic_order": "antiferromagnetic", "kind_of_order_is_decided_in_this_method": true, "net_moment_μB_per_formula_unit": 0.0, "site_moments_μB": {"Hg": [0.33, -0.33], "F1": [0.07, -0.07], "F2": [0.07, -0.07], "F3": [0.18, -0.18]}, "with_spin_orbit": {"sizes_of_spin_moments_μB": {"Hg": 0.33, "F": {"from": 0.06, "to": 0.17}}}, "without_it_on_the_same_k_points": {"sizes_of_spin_moments_μB": {"Hg": 0.33, "F": {"from": 0.07, "to": 0.18}}}, "list_of_orders": [{"order": "the ground state's order (spins opposed in half of the Hg–Hg pairs at 5.05 Å and half at 6.49 Å)", "energy_meV_per_magnetic_atom": -5.5}, {"order": "parallel spins", "energy_meV_per_magnetic_atom": 0}, {"order": "spins opposed in all of the Hg–Hg pairs at 5.05 Å and half at 6.49 Å", "energy_meV_per_magnetic_atom": 0.4}, {"order": "spins opposed in none of the Hg–Hg pairs at 5.05 Å and half at 6.49 Å", "energy_meV_per_magnetic_atom": 0.6}]}, "structure": {"cell": {"a": 5.046, "c": 10.837}, "sites": [["Na", "2a", 0, 0, 0], ["Ca", "2a", 0, 0, 0.3421], ["Hg", "2a", 0, 0, 0.67], ["F", "4c", 0.1908, 0.1908, 0.5062], ["F", "4c", 0.1922, 0.1922, 0.8317], ["F", "4c", 0.2092, 0.2092, 0.1734]], "relaxed_in": "r²SCAN", "starting_structure": "a calculated one from the Alexandria database"}, "ground_state": {"method": "r²SCAN", "program": "dft", "energy_above_hull_meV_per_atom": 98}, "notes_on_the_results": {"notes": ["By their coarse meshes of k-points, the list's energies can be several meV off.", "Spins are opposed in half of the Hg–Hg pairs at 5.05 Å and in half at 6.49 Å. The spins form (100) layers 2.5 Å apart, two up and two down.", "This is the lowest state found from eight collinear starts. The list's distances and energies, per Hg, are from rougher runs with fewer k-points, on the structure relaxed from parallel spins. With the full k-points, and relaxed only where that promised a gain, this state lies 5.5 meV per Hg below parallel spins. Relaxing this order promised next to no gain, so its structure is the one to which the parallel start relaxed. The list leaves out further states, from +1.3 up.", "The ground state's band edges weren't searched for again with spin–orbit coupling, so its gap with that may be too wide.", "In r²SCAN, a gap as narrow as this crystal's is often half the real one, or less."]}}